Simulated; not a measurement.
{"subject": "a clean grain boundary", "material": "Ti (hcp)", "boundary": "(20-21)[1-210] symmetric tilt boundary", "method": "Plane-wave PAW DFT in our DFT code, at 0 K, without vibrations or spin–orbit coupling. The cell is a periodic bicrystal of 44 atoms, with two equivalent boundaries about 13 Å apart. r²SCAN relaxed its atoms (to 0.01 eV/Å, from a shaken start in place of the program's test for saddles) and its third vector, with the other two held at r²SCAN's bulk lattice. The boundary's energy is the bicrystal's excess over the perfect crystal, on the same k-points in the plane. The work of separation is the energy to part one boundary into two faces in the same repeat, so it has no plastic work and no larger reconstruction. The faces are as the cut leaves them, and may keep part of the boundary. r²SCAN relaxed the faces on a coarser mesh, and their energy is on the bicrystal's. The values in PBEsol and RPBE are single points on r²SCAN's structures, scaled evenly to each method's own bulk volume. The bicrystal's mesh has 126 k-points, a Gaussian smearing of 0.15 eV is extrapolated to none, and the smooth cutoff's middle is 450 eV in r²SCAN, 450 eV in PBEsol and 450 eV in RPBE. The search for lower electronic states was on for these energies.", "search": "Potentials only proposed the structures. 1,239 trials, many with annealing, varied the grains' slide and the boundary's number of atoms, in repeats of up to 3 coincidence cells. Most ran on the learned potential NEP89, and the learned potential PET-MAD ranked the best. The first two searches, which were independent, ended on the same energy. No other form came close on the potential, and r²SCAN relaxed this one. The cut is the weakest that the potential found among 25 flat and wavy ones.", "lab_check": "This sort missed its lab check, of clean boundaries in metals. The median of three of our higher-energy boundaries stood for a polycrystal. The energies were measured hot, and ours are at 0 K. Works of separation are unchecked.", "our_tests": "These are of samples from all our crystals. Of 62 boundaries searched again, about three times as long and from other seeds, 4 fell by 3 to 5% in energy and no other by over 1%. In 30, grains 1.7 times as thick changed the energy by 1.3% on average (at most 6.5%), and the excess volume by 0.03 Å (10% of its mean). Relaxing 13 again, with no symmetry and the program's own tolerances and test for saddles, left 12 within 0.5%, while one grain of the other transformed. On six, VASP's r²SCAN was within 3% of our DFT code's in the work of separation, and in the energy within 4%, or 0.003 J/m² for a twin of 0.02.", "doubts": ["In our r²SCAN single points the ω phase lies about 15 meV an atom below hcp, so an ω-like core would be favoured."], "geometry": {"relation": "The upper grain is the lower one turned by 180° about the boundary's normal.", "disorientation_deg": 31, "lower_grain's_directions": {"x": "[1-210]", "y": "[10-1-4]"}, "r²SCAN_lattice_constants_A": [2.936, 2.936, 4.638], "in_series": ["symmetric tilt about [1-210], at 149° (the tilt angle, which is 0° on (0001))", "twins by 180° about the boundary's normal"]}, "boundary_energy_J_m2": {"r²SCAN": 0.504, "PBEsol": 0.424, "RPBE": 0.445}, "work_of_separation_J_m2": {"r²SCAN": 3.65, "PBEsol": 4.03, "RPBE": 3.29}, "agreement": "The methods agree on the sign of the boundary's energy, and span 16% of r²SCAN's value. The methods agree on the sign of the work of separation, and span 20% of r²SCAN's value.", "r²SCAN_plain_faces": {"about": "r²SCAN relaxed the perfect crystal's slab, 14 Å thick or more and in its smallest repeat, at the flat cut on this plane that the potential found weakest. Where the grains' planes differ, it's the mean of their two slabs. The work to those faces is the work of that cleaving less the boundary's energy.", "work_of_cleaving_the_perfect_crystal_J_m2": 4.17, "work_of_separation_to_those_faces_J_m2": 3.67}, "r²SCAN_form": {"about": "A bond joins atoms within 3.52 Å. An atom is disturbed if its nearest shells, of twelve or more atoms, lie, as a root mean square, over a tenth of the shortest bond from their places in either grain. A hole's radius is the distance from its middle to the nearest nucleus. Counts are for one boundary.", "excess_volume_A3_per_A2": -0.04, "repeat_in_coincidence_cells": 1, "repeat's_area_A2": 28.2, "the_boundary's_plane_is": "a glide plane", "disturbed_atoms_per_nm2": 14.2, "net_bonds_missing_per_nm2": -3.5, "bonds_cut_in_separation_per_nm2": 49.6, "shortest_distances_A": {"bicrystal": {"Ti–Ti": 2.66}, "bulk": {"Ti–Ti": 2.87}}, "roomiest_hole's_radius_A": {"bicrystal": 2.05, "bulk": 2.05}}, "r²SCAN_sites": {"about": "The 6 most disturbed of the boundary's unlike sites, and then the bulk's.", "columns": ["element", "height_over_the_boundary_A", "in_each_repeat", "bonds", "shortest_bond_A", "mean_bond_A", "voronoi_volume_A3", "moment_muB"], "rows": [["Ti", 0.63, 2, 12, 2.66, 2.91, 16.8, 0.34], ["Ti", 0.59, 2, 13, 2.78, 2.99, 18.0, -0.29], ["Ti", 1.76, 2, 12, 2.68, 2.91, 17.3, 0.36], ["Ti", 1.95, 2, 12, 2.66, 2.9, 17.1, -0.03], ["Ti", 2.99, 2, 12, 2.74, 2.9, 17.1, 0.06], ["Ti", 3.13, 2, 12, 2.78, 2.91, 17.4, -0.05], ["Ti", "bulk", null, 12, 2.87, 2.9, 17.3, 0.0]]}, "r²SCAN_structure": {"about": "The relaxed bicrystal, in Cartesian Å. One boundary lies at z = 13.45, and the other at about 0.", "cell": [[2.936, 0.0, 0.0], [-1.468, 9.619, 0.0], [0.0, 0.0, 26.901]], "atoms": ["Ti 0.03 1.91 0.59", "Ti 0.05 9.12 0.63", "Ti 0.49 4.65 1.76", "Ti -1.03 7.07 1.95", "Ti 0.31 0.20 2.99", "Ti 1.81 2.62 3.13", "Ti 1.87 5.32 4.18", "Ti 0.38 7.78 4.38", "Ti 1.81 0.85 5.42", "Ti 0.37 3.30 5.58", "Ti 0.37 5.98 6.63", "Ti -1.11 8.44 6.83", "Ti 0.37 1.51 7.87", "Ti 1.86 3.96 8.03", "Ti 1.82 6.65 9.07", "Ti 0.33 9.11 9.27", "Ti 1.85 2.18 10.32", "Ti 0.42 4.61 10.46", "Ti 0.30 7.36 11.50", "Ti 0.24 0.16 11.69", "Ti -0.78 5.31 12.82", "Ti 0.70 2.90 12.86", "Ti 1.44 7.71 14.04", "Ti 1.42 0.50 14.08", "Ti 0.98 4.97 15.21", "Ti 2.50 2.55 15.40", "Ti 1.16 9.42 16.44", "Ti -0.35 6.99 16.59", "Ti -0.40 4.30 17.63", "Ti 1.08 1.84 17.83", "Ti -0.35 8.77 18.87", "Ti 1.10 6.32 19.03", "Ti 1.09 3.63 20.08", "Ti 2.58 1.18 20.28", "Ti 1.10 8.11 21.32", "Ti -0.39 5.66 21.48", "Ti -0.35 2.97 22.52", "Ti 1.14 0.51 22.72", "Ti -0.39 7.43 23.77", "Ti 1.05 5.01 23.91", "Ti 1.17 2.26 24.95", "Ti 1.22 9.45 25.14", "Ti 2.25 4.31 26.27", "Ti 0.76 6.72 26.31"]}, "notes_on_the_results": {"doubts": ["In r²SCAN the bicrystal is spin-polarised.", "In r²SCAN, PBEsol and RPBE the cleaved cell is spin-polarised."]}, "run_times": ["search for the boundary's low forms, on the learned potential NEP89 (in LAMMPS) and the learned potential PET-MAD, 2 runs: 271 to 356 s each on 16 vCPUs (AMD EPYC, Intel Xeon).", "r²SCAN relaxation of the bulk, in our DFT code (2 atoms): 21 s on 16 vCPUs (AMD EPYC).", "r²SCAN relaxation of one form of the boundary, with single points of it and of the perfect crystal, in our DFT code (44 atoms): 355 s on 16 vCPUs (AMD EPYC 9755).", "r²SCAN single points of the bicrystal and the perfect crystal, in our DFT code (44 atoms): 2,634 s on 16 vCPUs (Intel Xeon).", "search for the weakest cut, on the learned potential PET-MAD (44 atoms): 39 s on 16 vCPUs (AMD EPYC).", "r²SCAN relaxation and single point of the cleaved cell, in our DFT code (44 atoms): 25,313 s on 16 vCPUs (Intel Xeon Platinum 8488C).", "PBEsol relaxation of the bulk, in our DFT code (2 atoms): 16 s on 16 vCPUs (AMD EPYC).", "PBEsol single points of the bicrystal and the perfect crystal, in our DFT code (22 atoms): 36 s on one H100.", "PBEsol single point of the cleaved cell, in our DFT code (44 atoms): 58 s on one H100.", "RPBE relaxation of the bulk, in our DFT code (2 atoms): 20 s on 16 vCPUs (AMD EPYC).", "RPBE single points of the bicrystal and the perfect crystal, in our DFT code (22 atoms): 37 s on one H100.", "RPBE single point of the cleaved cell, in our DFT code (44 atoms): 71 s on one H100.", "search for the perfect crystal's weakest flat cut, on the learned potential PET-MAD (24 atoms): 19 s on 8 vCPUs (Intel Xeon).", "r²SCAN relaxation and single point of the cleaved cell, in our DFT code (24 atoms): 107 s on one H100."]}